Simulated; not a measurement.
{"formula": "NaZnP", "space_group": "P4/nmm", "property": "point defect", "of": {"defect": "P vacancy"}, "method": {"name": "DD-RSH-CAM supercell at one k-point, with the atoms held where r²SCAN left them after a search in PBEsol, and corrected for its size", "program": "VASP 6.6.1, with our DFT code for the band gap and the permittivities, and pydefect 0.10.1 for the correction", "known_error": "Seven anion vacancies' levels were 0.2 eV from measured ones on average."}, "notes": ["Charges from +3 to −1 were calculated, in a supercell of 48 atoms whose images lie 10.6 Å apart. There, at one mean-value k-point, away from Γ, VASP relaxed eleven defect structures with PBEsol, and then, with r²SCAN, the best at each charge that the defect held. A relaxation stops, often at its first step in the second functional, once it is predicted to gain under 4 meV more in the first or 8 meV in the second, and that gain is counted. One that runs out of steps may have up to 50 meV left. The size correction (after Kumagai and Oba) uses a static permittivity of 10.8 to 18.2 by axis.", "The remaining notes are on the crystal's structure and ground state.", "A real form can lie above another if it is made at high pressure or temperature. DFT can also misrank two forms, as r²SCAN puts rutile above anatase, and hcp Co above bcc.", "The gap in r²SCAN is typically 20 to 30% too narrow, by our tests."], "caution": "Some of these results are doubtful; see the notes after them.", "values": {"host_band_gap_eV": 2.15, "stable_charges": [2, 1, 0, -1], "further_charges_may_be_stable": true, "transition_levels": [{"charges": "+2/+1", "above_valence_band_eV": 0.07, "below_conduction_band_eV": 2.09}, {"charges": "+1/0", "above_valence_band_eV": 1.45, "below_conduction_band_eV": 0.7}, {"charges": "0/-1", "above_valence_band_eV": 1.59, "below_conduction_band_eV": 0.56}]}, "structure": {"origin_choice": 2, "cell": {"a": 4.03, "c": 6.864}, "sites": [["Na", "2c", 0.25, 0.25, 0.3552], ["Zn", "2a", 0.75, 0.25, 0], ["P", "2c", 0.25, 0.25, 0.7886]], "relaxed_in": "r²SCAN", "starting_structure": "a calculated one from the Materials Project"}, "ground_state": {"method": "r²SCAN", "program": "our DFT code", "energy_above_hull_meV_per_atom": 21, "magnetic_order": "none"}, "notes_on_the_results": {"notes": ["VASP then ran DD-RSH-CAM on five of the defect's structures and on the perfect cell, with the atoms held. Those are the states that were stable in r²SCAN or might become so, and the hybrid hasn't tested any other charge. The valence-band top is the perfect cell's highest level, moved by r²SCAN's step from its k-point to the true top, and the gap of 2.2 eV is DD-RSH-CAM's by our DFT code. DD-RSH-CAM's share of exact exchange falls from 100% at short range to 13% at long range, which is the inverse of the crystal's electronic permittivity, and is half way between at 0.4 Å.", "As the Fermi level rises through the gap, the defect's charge goes from +2 to +1, then 0, then −1. (+2/+1) lies 0.07 eV above the valence-band top and 2.09 eV below the conduction-band bottom. (+1/0) lies 1.45 eV above the valence-band top and 0.70 eV below the conduction-band bottom. (0/−1) lies 1.59 eV above the valence-band top and 0.56 eV below the conduction-band bottom.", "Counting from the valence-band top, the study from r²SCAN's energies, in HSE06's gap of 1.8 eV, has (+1/0) at 1.22 eV; (0/−1) at 1.35 eV. That puts (+1/0) 0.54 eV and (0/−1) 0.42 eV below HSE06's conduction-band bottom.", "At a charge of +2, with one unpaired electron, its 4 nearest Zn (at first 2.48 Å away) move about 0.1 Å outwards, and its 5 nearest Na (at first 2.97 to 3.02 Å away) move about 0.1 Å outwards. At a charge of +1, its 4 nearest Zn (at first 2.48 Å away) move about 0.05 Å inwards, and its 5 nearest Na (at first 2.97 to 3.02 Å away) move about 0.1 Å outwards. At a charge of 0, with one unpaired electron and 63% of the atoms' spin on four Zn and two P, its 4 nearest Zn (at first 2.48 Å away) move about 0.15 Å inwards, and its 5 nearest Na (at first 2.97 to 3.02 Å away) move about 0.1 Å outwards. At a charge of −1, its 4 nearest Zn (at first 2.48 Å away) move about 0.2 Å inwards, and its 5 nearest Na (at first 2.97 to 3.02 Å away) move about 0.05 Å outwards.", "That near the valence-band top, and at so high a charge, (+2/+1) may not lie in the gap at all, given the error of the correction for the cell's size.", "The study in r²SCAN has these doubts, which the hybrid hasn't tested. With the Fermi level at the conduction-band bottom, Zn on P's site and a distant vacancy of Zn together cost 1.8 eV less, so there this vacancy may turn into such a pair.", "The charge 0 is stable by only 0.07 eV, which is within this method's error, so it may not be stable at all.", "The remaining notes are on the crystal's structure and ground state.", "The crystal lies 21 meV per atom above another structure of this formula, one built by analogy with a form of KZnP, in space group P6_3/mmc."]}, "run_times": {"this_property": ["Our DFT code, r²SCAN DFPT permittivity and Born charges with their ground state (6 atoms, 192 k-points, 1,352-point k-mesh for the density and further k-points of its own for the field's response): 76 s on 4 vCPUs (AMD EPYC).", "Our DFT code, RPA@r²SCAN dielectric matrix at one q-point with its ground state (6 atoms, 4 k-points, 1,001 empty bands, 150 eV screening cutoff): 10 s on 16 vCPUs (AMD EPYC).", "Our DFT code, DD-RSH-CAM single point (6 atoms, 128 k-points): 18 s on 16 vCPUs (AMD EPYC).", "Our DFT code, DD-RSH-CAM's screened stand-in single point with band energies (6 atoms, 128 k-points, bands at 3 k-points): 50 s on 16 vCPUs (AMD EPYC).", "Our DFT code, r²SCAN single point (6 atoms, 96 k-points): 4 s on 4 vCPUs (AMD EPYC).", "Our DFT code, HSE06 single point with band energies (6 atoms, 128 k-points, bands at 3 k-points): 28 s on 16 vCPUs (AMD EPYC).", "Our DFT code, r²SCAN single point with band energies (6 atoms, 245 k-points, bands at 4 k-points): 4 s on 4 vCPUs (AMD EPYC).", "Our DFT code, r²SCAN DFPT Γ-point phonons, permittivity and Born charges with their ground state (6 atoms, 192 k-points, 1,352-point k-mesh for the density and further k-points of its own for the field's response): 36 s on 16 vCPUs (Intel Xeon).", "pydefect, finite-size charge corrections, 16 runs: 2 to 3 s each on 4 vCPUs, summing to 36 s.", "Its runs, timed or not, include those on the perfect crystal, and the semilocal search for the defect's structures."]}}